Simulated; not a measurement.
{"formula": "Sr2TiO4", "space_group": "I4/mmm", "property": "the optical frequencies, with the atoms that move in each", "method": {"name": "lattice dynamics at Γ, starting from the crystal as relaxed in RPBE", "program": "our DFT code", "run_in": "RPBE", "as_run": ["Our DFT code calculated the vibrations at Γ by perturbation theory in RPBE, for the relaxed crystal."], "in_general": "The harmonic frequencies at the zone centre of the primitive cell are calculated in the ground state's own method and magnetic order, for a metal or an insulator. They leave out the longitudinal shift, anharmonicity and the rest of the zone, so they can't show that a crystal is stable. Against 15 or more crystals' measurements, r²SCAN's and HSE06's highest frequency was typically 2 or 3% off, more if soft. Our DFT code gives the force constants, or VASP the forces on displaced atoms, from which our own scripts take them. The scripts impose the crystal's symmetry and the acoustic sum rule, and find the modes."}, "notes": ["Our DFT code calculated the vibrations at Γ by perturbation theory in RPBE, for the relaxed crystal."], "caution": "Some of these results are doubtful; see the notes after them.", "structure": {"cell": {"a": 3.961, "c": 12.774}, "sites": [["Sr", "4e", 0, 0, 0.3549], ["Ti", "2a", 0, 0, 0], ["O", "4c", 0, 0.5, 0], ["O", "4e", 0, 0, 0.1576]], "relaxed_in": "RPBE", "starting_structure": "a measured one from the Crystallography Open Database"}, "values": {"lowest_optical_vibration_at_Γ_in_cm⁻¹": -44, "highest_vibration_at_Γ_without_the_longitudinal_shift_in_cm⁻¹": 521}, "notes_on_the_results": {"notes": ["Optical vibrations at Γ in cm⁻¹, each with the element that has the largest share of its kinetic energy: 44i (×2, 68% O), 99 (×2, 99% Sr), 145 (×2, 54% Ti), 184 (99% Sr), 186 (42% O), 217 (×2, 97% O), 262 (×2, 99% O), 294 (100% O), 301 (51% Ti), 462 (87% O), 493 (×2, 99% O), 521 (99% O). In a polar crystal these are the transverse frequencies.", "The lowest frequency is too near zero to tell whether the crystal would distort, since for such a vibration a real one under 44 cm⁻¹ can't be told from an imaginary one.", "By site, the lowest vibration's kinetic energy is 37% O2, 30% O1 and 28% Ti.", "With an imaginary vibration, no element's frequency in step with its copies is given, nor the root mean square of all."], "on_the_method": {"caveats": ["The lowest frequency is too near zero to tell whether the crystal would distort, since for such a vibration a real one under 44 cm⁻¹ can't be told from an imaginary one."]}}, "run_times": {"this_calculation": ["Our DFT code, RPBE DFPT Γ-point phonons with their ground state (7 atoms, 147 k-points): 75 s on 4 vCPUs (Intel Xeon)."]}}